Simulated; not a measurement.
{"formula": "BaPuO2(TeO3)2", "space_group": "C2/m", "property": "electric field gradients and quadrupole couplings", "method": {"name": "r²SCAN+rVV10", "program": "dft", "known_error": "In our tests on 74 crystals, none a known magnet or with a U, 83 quadrupole couplings lay typically 10% from the measured ones, but small ones can be far off, and in four salts with nearly degenerate d orbitals Fe's Mössbauer splittings were mostly 1.6 to 3 times too large."}, "notes": ["The gradients are for atoms at rest. Vzz is the tensor's principal value of largest size. A coupling is the size of eQVzz/h, for the isotope's tabulated quadrupole moment Q (Stone, IAEA, INDC(NDS)-0833, 2021). A site's number counts its element's sites in the structure's order.", "Spin–orbit coupling is left out, which can move the gradients at and beside Pu and Te. In our tests it moved some heavy elements' by next to nothing, and Bi's in Bi₂Se₃ by over half.", "The gradients are those of the magnetic state, whose order, uneven filling of the orbitals or slight distortion can give a site a gradient or an asymmetry that the structure's symmetry forbids. Where it makes a site's atoms differ, the largest is given. An NQR line leaves out the hyperfine field of that order, which would split it.", "The remaining notes are on the crystal's structure and ground state.", "A partly filled 5f shell has several states in r²SCAN, and a calculation can end in one that is up to 0.1 eV per atom above the lowest, with another gap and another ranking of the magnetic orders.", "r²SCAN puts the filled 5f levels of plutonium too high and the empty ones too low, so the real gap may be much wider than r²SCAN's, as it was by 1.5 to 2 eV in our tests of three dioxides.", "With spin–orbit coupling a gap in r²SCAN+rVV10 is usually too narrow, so it needn't be nearer the real one than the gap without.", "r²SCAN+rVV10 can choose the wrong magnetic order, or give one to a crystal that really has none."], "caution": "Some of these results are doubtful; see the notes after them.", "structure": {"cell": {"a": 13.401, "b": 5.672, "c": 5.662, "beta": 111.39}, "sites": [["Ba", "2a", 0, 0, 0], ["Pu", "2d", 0, 0.5, 0.5], ["Te", "4i", 0.2142, 0, 0.713], ["O", "4i", 0.1854, 0, 0.3702], ["O", "4i", 0.4383, 0, 0.7314], ["O", "8j", 0.1146, 0.2309, 0.7356]], "relaxed_in": "r²SCAN+rVV10", "starting_structure": "a calculated one from the Alexandria database"}, "values": {"sites": {"Ba": {"Vzz_1e21_V_per_m2": 14.5, "asymmetry": 0.82, "isotope": "137Ba", "quadrupole_coupling_size_MHz": 83.0, "highest_NQR_line_MHz": 45.9}, "Pu": {"Vzz_1e21_V_per_m2": null}, "Te": {"Vzz_1e21_V_per_m2": -49.0, "asymmetry": 0.32}, "O1": {"Vzz_1e21_V_per_m2": 10.6, "asymmetry": 0.34, "Vzz_axis": "towards a neighbouring Te", "isotope": "17O", "quadrupole_coupling_size_MHz": 6.58, "highest_NQR_line_MHz": 1.93}, "O2": {"Vzz_1e21_V_per_m2": 3.25, "asymmetry": 0.41, "Vzz_axis": "towards a neighbouring Pu", "isotope": "17O", "quadrupole_coupling_size_MHz": 2.01, "highest_NQR_line_MHz": 0.585}, "O3": {"Vzz_1e21_V_per_m2": 9.48, "asymmetry": 0.11, "Vzz_axis": "towards a neighbouring Te", "isotope": "17O", "quadrupole_coupling_size_MHz": 5.87, "highest_NQR_line_MHz": 1.76}}}, "ground_state": {"method": "r²SCAN+rVV10", "program": "dft", "energy_above_hull_meV_per_atom": 109, "magnetic_order": "ferromagnetic", "kind_of_order_is_decided_in_this_method": false}, "notes_on_the_results": {"notes": ["In 10²¹ V/m², Vzz comes out as +126 (asymmetry 0.22) at Pu. That isn't given as a value, since the f shell may be partly filled, and this calculation can't be relied on for which of its orbitals are filled.", "By Löwdin's projections, O1's p orbital along the axis of Vzz holds 1.47 electrons, and the two across it 1.78 each on average; O2's p orbital along the axis of Vzz holds 1.45 electrons, and the two across it 1.53 each on average; O3's p orbital along the axis of Vzz holds 1.47 electrons, and the two across it 1.74 each on average. These counts move charge from anions to cations, so they compare only between sites with like neighbours, and to about 0.03 electron. In our tests such counts followed large changes of a gradient, but not always those of about 10%.", "Where the asymmetry is near 1, Vzz's sign and axis say little.", "The remaining notes are on the crystal's structure and ground state.", "The ground state's moments on plutonium are the spins alone, without the orbital moments that spin–orbit coupling brings. The real moments on plutonium, and their order, may be quite different, or they may vanish.", "The magnetic order is undecided, since the lowest states are too close to rank with confidence."]}, "run_times": {"this_property": ["r²SCAN+rVV10 single point with electric field gradients (12 atoms, 240 k-points, spin-polarised): 46 s on 16 vCPUs (Intel Xeon).", "r²SCAN+rVV10 single point (12 atoms, 240 k-points, spin-polarised): 26 s on 16 vCPUs (AMD EPYC).", "Together these used 19 vCPU-minutes."]}}